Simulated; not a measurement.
{"formula": "ScSiTe3", "space_group": "P-31m", "property": "point defect", "of": {"defect": "interstitial H"}, "method": {"name": "r²SCAN+rVV10 supercell at one k-point, searched from several starting structures in PBEsol, corrected for its size, and set against HSE06's band edges", "program": "VASP 6.6.1, with our DFT code for the band edges and the permittivity, and pydefect 0.10.1 for the correction", "known_error": "Hydrogen's levels were 0.07 eV from measured ones on average in eight semiconductors; formation energies were 0.5 eV off for Schottky and Frenkel pairs, nearly all in halides, and a like calculation of neutral oxygen vacancies was 0.8 eV off."}, "notes": ["Charges from +1 to −1 were calculated, in a supercell of 50 atoms whose images lie 10.0 Å apart. There, at one mean-value k-point, away from Γ, VASP relaxed twelve defect structures with PBEsol, and then, with r²SCAN+rVV10, the best at each charge that the defect held. A relaxation stops, often at its first step in the second functional, once it is predicted to gain under 4 meV more in the first or 8 meV in the second, and that gain is counted. One that runs out of steps may have up to 50 meV left. The size correction (after Kumagai and Oba) uses a static permittivity of 7.0 to 15.7 by axis.", "H₂ is taken as no richer than at 1000 K and 1 bar, and all else is at 0 K.", "Only its likeliest places were calculated, so a lower one may have been missed. Only the nearest neighbours are listed, so longer bonds may be left out.", "The remaining notes are on the crystal's structure and ground state.", "Without spin–orbit coupling, a narrow gap in r²SCAN+rVV10 of a compound of Sb, Te, Hg or Tl can be too wide as well as too narrow.", "With spin–orbit coupling a gap in r²SCAN+rVV10 is usually too narrow, so it needn't be nearer the real one than the gap without."], "structure": {"cell": {"a": 7.023, "c": 7.161}, "sites": [["Sc", "2c", "1/3", "2/3", 0], ["Si", "2e", 0, 0, 0.1596], ["Te", "6k", 0.3433, 0, 0.2591]], "relaxed_in": "r²SCAN+rVV10", "starting_structure": "a guess, made by putting other elements into another crystal's structure, and relaxing or resizing it with learned potentials"}, "values": {"host_band_gap_eV": 1.24, "stable_charges": [1, -1], "transition_levels": [{"charges": "+1/-1", "above_valence_band_eV": 0.68, "below_conduction_band_eV": 0.56}], "formation_energy_with_fermi_level_at_valence_band_top_eV": {"+1": 0.97, "-1": 2.33}, "formation_energy_with_fermi_level_in_mid_gap_eV": 1.59, "growth_for_these_energies": {"favours_the_defect": "most", "chemical_potentials_from_elements_at_0_K_eV": {"H": -0.71}, "in_equilibrium_with": ["H₂ gas at 1000 K and 1 bar"]}}, "ground_state": {"method": "r²SCAN+rVV10", "program": "our DFT code", "energy_above_hull_meV_per_atom": 0, "magnetic_order": "none"}, "notes_on_the_results": {"notes": ["Aligned by the mean electrostatic potential, HSE06's valence-band top lies 0.22 eV below r²SCAN+rVV10's, and its conduction-band bottom 0.20 eV above r²SCAN+rVV10's, whose gap is 0.82 eV with the supercell's settings. These values leave out spin–orbit coupling, which narrows the ground state's gap by 0.24 eV. Unless it is said below, a deep level stays put while those edges move, so its depth changes by that edge's shift.", "The level (+1/−1) takes more than one electron at once (negative U), and there the charge 0 lies 0.50 eV higher by a hydrogen-like estimate.", "At a charge of +1, it has 1 Te at 1.68 Å. At a charge of −1, it has 1 Si at 1.49 Å."]}, "run_times": {"this_property": ["Our DFT code, r²SCAN single point, 2 runs (10 atoms): 10 s (150 k-points) and 14 s (4×4×4 k-mesh) on 4 vCPUs.", "Our DFT code, r²SCAN single point with band energies (10 atoms, 81 k-points, bands at 66 k-points): 8 s on 16 vCPUs (AMD EPYC).", "Our DFT code, r²SCAN single point with band energies, 4 runs (10 atoms): from 11 s (4×4×4 k-mesh, bands at 4 k-points) to 22 s (81 k-points, bands at 35 k-points) on 4 vCPUs, summing to 62 s.", "Our DFT code, HSE06 single point with band energies (10 atoms, 4×4×4 k-mesh, bands at 4 k-points): 1.7 min on 16 vCPUs (AMD EPYC).", "Our DFT code, r²SCAN DFPT Γ-point phonons, permittivity and Born charges with their ground state (10 atoms, 81 k-points, further k-points of its own for the field's response): 59 s on 16 vCPUs (AMD EPYC).", "pydefect, finite-size charge corrections, 12 runs: 2 to 3 s each on 4 vCPUs (AMD EPYC), summing to 28 s.", "Its runs, timed or not, include those on the perfect crystal, and any on an element, but not those behind its hull of competing phases."]}}